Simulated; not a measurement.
{"what": "the Zr 3d, Hf 4f, Al 2p and O 1s XPS lines at a defect", "defect": "a vacancy of O", "place": "0.0 Å into the amorphous Al₂O₃ from interface 1, orthorhombic Hf₀.₅Zr₀.₅O₂(100) under amorphous Al₂O₃", "stack": "orthorhombic Hf₀.₅Zr₀.₅O₂(100) on amorphous Al₂O₃", "model": "The clean cell has 285 atoms and is 11.3 × 11.3 Å in the plane. It repeats 13 Å of orthorhombic Hf₀.₅Zr₀.₅O₂ and 11 Å of amorphous Al₂O₃, with no vacuum. The periodic stack has 13 Å of orthorhombic Hf₀.₅Zr₀.₅O₂(100), at its own lattice, and 11 Å of amorphous Al₂O₃, with two abrupt interfaces and no hydrogen. The crystal's longest axis is normal to the interfaces, so it is polarised along them, and not across them. The glass was melted and quenched between the crystal's faces, with springs to keep the crystal whole, on the learned potential NEP89, and then annealed on the learned potential PET-MAD, while a restraint kept the layers from polarising along the normal. This one was chosen from 8 that r²SCAN relaxed, by their energies, gaps, built-in fields and odd coordinations. It was made with Hf, of which Zr then replaced half, in an ordered pattern. r²SCAN aged it by keeping whichever of 322 local disturbances lowered it, and relaxed its atoms and its period. The disorder of so small a cell leaves a built-in field of about 0.3 V/nm in the orthorhombic Hf₀.₅Zr₀.₅O₂, in r²SCAN. It is one model of many possible local structures.", "method": "XPS binding energies by ΔSCF in VASP 6.6.1, with plane waves to 420 eV and PAW potentials, in the screened hybrid HSE06, the meta-GGA r²SCAN and the GGA PBEsol, each self-consistent. A binding energy is the total energy with one core electron taken from one atom, less the ground state's, with the atoms held. The valence electrons relax about the hole. The hole is spherical and has no spin, and the other core electrons are frozen, so there are no multiplets, spin–orbit splittings, satellites or widths. The structures were relaxed beforehand in our DFT code's HSE06. The runs have the one k-point (¼, ¼, ¼). The electron leaves the cell, and the hole's periodic images are removed by this study's own solution of Komsa and Pasquarello's model, with the layers' calculated optical permittivities. That leaves a lone hole at its nearest interface, with the thick layer on each side going on for ever, and with any layer of under 8.5 Å between them as it is. No layer has free carriers. The defect has the lowest form that a search found near its site, from starts that were built by rule or proposed by learned potentials. It's named as it was built, and its bonds show what it became. Only a few of the added and near atoms have a hole. Most near ones were picked for a bond to an added atom or for the largest change of their potential in our DFT code, so they aren't typical. Each charge has the spin that a search for lower electronic states found in our DFT code, and keeps it with the hole. Of the charges that stayed at the defect, those given are up to three that HSE06 has lowest as the Fermi level crosses the gap of orthorhombic Hf₀.₅Zr₀.₅O₂, with the one at its top, and the neutral one of a bare O vacancy. None under −4 was tried, and those over +4 only for some impurities and added protons. The defect's own images are removed by that model too, with static permittivities, and its cell is lined up with the clean stack at the far atoms. The PAW files are Al_GW, Hf_sv_GW, O and Zr_sv. VASP's warning from BRMIX comes once, as a charged cell's run starts from neutral atoms' densities, and is harmless there. Where mixing didn't settle, a run went on by direct minimisation, and any error from FEXCP is that first try's.", "known_errors": "Against measurements, this study's HSE06 values (r²SCAN's at metals) were off on average by 0.32 eV (28.4%) in 55 shifts of atoms at interfaces or defects (with the right sign in 50 of the 51 of 0.3 eV or more), 0.33 eV (12.1%) in 16 shifts between layers (with the right sign in 16 of the 16 of 0.3 eV or more) and 0.42 eV (42% of a typical shift of 1 eV) in 38 lines counted from another element's or from a metal's Fermi level. Our marks are 25% with nine right signs in ten for each of the first two groups, and 0.5 eV for the third. By those, the first misses. Without GeO₂'s values, whose miss led us to change Ge's PAW file, the first group was 0.29 eV (26.6%) off, and the first misses. 49 more measured values have no calculated one. A measured peak's assignment to a bonding is itself often inferred, and some were measured on another shell, as Ga's and Ge's 3d. Of the shifts in the first two groups, O's 12 were 0.50 eV (32.1%) off. As a test of the frozen core, HSE06's shifts between gas molecules were set against all-electron ΔSCF in PySCF: Zr 3d was, in one shift, 0.09 eV (4%) too large; Hf 4f was, on average over 3 shifts, 0.29 eV (21%) too large; Al 2p was, on average over 2 shifts, 0.15 eV (12%) off; O 1s was, on average over 15 shifts, 0.02 eV (1%) off. In r²SCAN, a cell of twice the area moved six shifts in three clean stacks by up to 0.04 eV (4% of a shift of 1 eV), and a 4 × 4 mesh of k-points by up to 0.01. A shift between two layers includes this model's interface dipole. Its error can only be judged from the band offsets, which have the functional's own error too. Over this study's defects the size checks average 0.02, 0.03 and 0.07 eV at charges 0, ±1 and ±2 (about 9, 3 and 6% of the initial-state changes), though far-reaching forms have none. At ±3 and ±4, where few have one, the correction for the defect's images averages 0.4 eV (25%). No higher charge has one, so those are the least sure. ", "notes": ["In PBEsol the hole on Hf49 in charge −1 moves the unpaired electrons among the defect's atoms, which is counted in its screening, though sudden photoemission need not do that.", "An unpaired electron splits the lines of the atoms that it lies on, and the values are of the mean.", "No value is given where the hole moves an electron from one of the defect's orbitals to another, which sudden photoemission need not do. That is so in HSE06 and r²SCAN for Hf49 in charge −1."], "conventions": "A shift is positive where the binding energy is higher, and counts from a layer's mean line in the clean stack: Zr 3d, Hf 4f and O 1s from that of the orthorhombic Hf₀.₅Zr₀.₅O₂ and Al 2p from that of the amorphous Al₂O₃. A mean line is that of the layer's regular inner atoms, with their mean initial state and the mean screening of up to three of them. A shift's initial-state part is that of the core's Kohn–Sham level in the ground state, and its final-state part is the rest, which comes from how the hole is screened. Each binding energy is calculated as a difference from the same line in a gas, and put on an absolute scale by the measured Al 2p at 79.33 eV in Al(C₅H₇O₂)₃ (as given in Schaaf, Lawrence Berkeley Laboratory preprint LBL-4176, 1975, on an old scale that is probably about 0.2 eV low) and O 1s at 539.9 eV in H₂O (as given in Huang, J. Chem. Theory Comput., 20, 7990, 2024). A shift uses no measured value. The valence edge of orthorhombic Hf₀.₅Zr₀.₅O₂ is its bulk's, at the layer's middle in the clean stack, in each functional's own bands, and a crystal's includes spin–orbit coupling. Its distance from this cell's last filled level is our DFT code's, with r²SCAN's for PBEsol. A measurement from the Fermi level is higher by that level's height over the edge. An IAO charge is an atom's charge in our DFT code's intrinsic atomic orbitals, in HSE06, without the hole. Atoms keep their numbers in the clean stack. A depth counts from the plane that divides two layers, which an interface's own atoms can lie on either side of. Interface 1 is orthorhombic Hf₀.₅Zr₀.₅O₂(100) under amorphous Al₂O₃. Interface 2 is orthorhombic Hf₀.₅Zr₀.₅O₂(100) over amorphous Al₂O₃. Added atoms follow the last. A change is an atom's binding energy with the defect, less its own in the clean stack. Places in Å count from the defect's centre, with z across the layers. A size check is what a cell of twice the area, relaxed again, would add to a line's initial-state part, going by the potential at that atom in our DFT code's HSE06. The values don't include it.", "mean_lines_of_the_clean_stack": [{"line": "Hf 4f", "layer": "orthorhombic Hf₀.₅Zr₀.₅O₂", "inner_atoms": 15, "of_which_a_hole_counts_in_the_mean": 3, "shift_eV": "the zero", "Hf 4f binding energy from the valence edge of orthorhombic Hf₀.₅Zr₀.₅O₂, less that of gaseous HfF₄ from the vacuum, eV": {"HSE06": -11.64, "r²SCAN": -10.84, "PBEsol": -10.56}, "standard_deviation_of_their_initial_state_shifts_in_PBEsol_eV": 0.09, "slope_of_the_layer's_initial_state_shifts_along_z_in_PBEsol_eV_per_nm": 0.2, "part of the line that is screening by the other layers, in the continuum model, eV": 0.03}, {"line": "Zr 3d", "layer": "orthorhombic Hf₀.₅Zr₀.₅O₂", "inner_atoms": 15, "of_which_a_hole_counts_in_the_mean": 3, "shift_eV": "the zero", "Zr 3d binding energy from the valence edge of orthorhombic Hf₀.₅Zr₀.₅O₂, less that of gaseous ZrF₄ from the vacuum, eV": {"HSE06": -11.95, "r²SCAN": -11.12, "PBEsol": -10.84}, "slope_of_the_layer's_initial_state_shifts_along_z_in_PBEsol_eV_per_nm": 0.2, "part of the line that is screening by the other layers, in the continuum model, eV": 0.04}, {"line": "O 1s", "layer": "orthorhombic Hf₀.₅Zr₀.₅O₂", "inner_atoms": 50, "of_which_a_hole_counts_in_the_mean": 3, "shift_eV": "the zero", "O 1s binding energy from the valence edge of orthorhombic Hf₀.₅Zr₀.₅O₂, eV": {"HSE06": 527.25, "r²SCAN": 527.98, "PBEsol": 528.4}, "standard_deviation_of_their_initial_state_shifts_in_PBEsol_eV": 0.18, "slope_of_the_layer's_initial_state_shifts_along_z_in_PBEsol_eV_per_nm": 0.2, "part of the line that is screening by the other layers, in the continuum model, eV": 0.04}, {"line": "Al 2p", "layer": "amorphous Al₂O₃", "inner_atoms": 28, "of_which_a_hole_counts_in_the_mean": 3, "shift_eV": "the zero", "Al 2p binding energy from the valence edge of orthorhombic Hf₀.₅Zr₀.₅O₂, eV": {"HSE06": 71.52, "r²SCAN": 72.26, "PBEsol": 72.55}, "standard_deviation_of_their_initial_state_shifts_in_PBEsol_eV": 0.3, "slope_of_the_layer's_initial_state_shifts_along_z_in_PBEsol_eV_per_nm": -0.19, "part of the line that is screening by the other layers, in the continuum model, eV": -0.09}, {"line": "O 1s", "layer": "amorphous Al₂O₃", "inner_atoms": 35, "of_which_a_hole_counts_in_the_mean": 3, "shift_eV": {"HSE06": 0.87}, "O 1s binding energy from the valence edge of orthorhombic Hf₀.₅Zr₀.₅O₂, eV": {"HSE06": 528.12, "r²SCAN": 528.93, "PBEsol": 529.28}, "standard_deviation_of_their_initial_state_shifts_in_PBEsol_eV": 0.41, "slope_of_the_layer's_initial_state_shifts_along_z_in_PBEsol_eV_per_nm": -0.19, "part of the line that is screening by the other layers, in the continuum model, eV": -0.08}], "the_same_atoms_in_the_clean_stack": [{"atom": "Zr42", "place": "1.4 Å into the orthorhombic Hf₀.₅Zr₀.₅O₂ from interface 1", "bonds_angstrom": {"O131": 2.088, "O130": 2.098, "O94": 2.125, "O227": 2.179, "O107": 2.196, "O114": 2.199, "O149": 2.251}, "iao_charge": 1.64, "Zr 3d shift, eV": {"PBEsol": 0.1}, "parts_of_PBEsol's_shift_eV": {"initial_state": 0.05, "final_state": 0.05}}, {"atom": "Hf49", "place": "1.0 Å into the orthorhombic Hf₀.₅Zr₀.₅O₂ from interface 1", "bonds_angstrom": {"O141": 2.067, "O115": 2.076, "O125": 2.097, "O149": 2.118, "O139": 2.238, "O107": 2.253, "O265": 2.295}, "iao_charge": 1.6, "Hf 4f shift, eV": {"PBEsol": 0.2}, "parts_of_PBEsol's_shift_eV": {"initial_state": 0.12, "final_state": 0.08}}, {"atom": "Al180", "place": "0.7 Å into the amorphous Al₂O₃ from interface 1", "bonds_angstrom": {"O211": 1.792, "O253": 1.82, "O137": 1.844, "O265": 1.872, "O237": 1.967, "O149": 2.147}, "iao_charge": 1.2, "Al 2p shift, eV": {"HSE06": -0.59, "r²SCAN": -0.57, "PBEsol": -0.6}, "parts_of_PBEsol's_shift_eV": {"initial_state": -0.34}}, {"atom": "O211", "place": "2.3 Å into the amorphous Al₂O₃ from interface 1", "bonds_angstrom": {"Al179": 1.769, "Al180": 1.792, "Al161": 1.835}, "bond_angles_degrees": [101, 126, 132], "iao_charge": -0.9, "O 1s shift, eV": {"HSE06": 0.54, "r²SCAN": 0.62, "PBEsol": 0.55}, "parts_of_PBEsol's_shift_eV": {"final_state": 1.08}}, {"atom": "O265", "place": "0.3 Å into the amorphous Al₂O₃ from interface 1", "bonds_angstrom": {"Al180": 1.872, "Al188": 1.894, "Hf49": 2.295, "Zr43": 2.312}, "iao_charge": -0.85, "parts_of_PBEsol's_shift_eV": {"initial_state": -0.15, "final_state": 0.43}}], "with_the_defect": [{"charge": "+2", "net_spin_moment_mu_B": 0, "Fermi levels at which our DFT code's HSE06 has it lowest of the charges that stayed at the defect, in eV over the valence edge of orthorhombic Hf₀.₅Zr₀.₅O₂ where that layer comes nearest, in a gap of 5.57 eV": [0.0, 4.21], "place": "at interface 1", "new_bonds_angstrom": {"Al153–O255": 2.24}, "broken_bonds_angstrom": {"Hf48–O131": 3.66}, "atoms_with_a_hole": [{"atom": "Zr42", "which": "2.4 Å from the defect's centre", "place": "1.5 Å into the orthorhombic Hf₀.₅Zr₀.₅O₂ from interface 1", "bonds_angstrom": {"O131": 2.012, "O130": 2.015, "O94": 2.076, "O114": 2.13, "O227": 2.14, "O107": 2.241}, "iao_charge": 1.6, "parts_of_PBEsol's_shift_eV": {"initial_state": 0.1, "final_state": 0.12}, "change_eV": {"HSE06": 0.15, "r²SCAN": 0.14, "PBEsol": 0.12}, "parts_of_PBEsol's_change_eV": {"initial_state": 0.05, "final_state": 0.07}, "size_check_eV": 0.0}, {"atom": "Hf49", "which": "2.2 Å from the defect's centre", "place": "1.1 Å into the orthorhombic Hf₀.₅Zr₀.₅O₂ from interface 1", "bonds_angstrom": {"O125": 2.008, "O115": 2.057, "O141": 2.07, "O139": 2.171, "O107": 2.19, "O265": 2.217}, "iao_charge": 1.65, "parts_of_PBEsol's_shift_eV": {"final_state": 0.09}, "change_eV": {"r²SCAN": 0.83, "PBEsol": 0.77}, "parts_of_PBEsol's_change_eV": {"initial_state": 0.76, "final_state": 0.01}, "size_check_eV": -0.02}, {"atom": "Al180", "which": "2.4 Å from the defect's centre", "place": "0.8 Å into the amorphous Al₂O₃ from interface 1", "bonds_angstrom": {"O253": 1.79, "O211": 1.809, "O265": 1.845, "O237": 1.845, "O137": 1.86}, "iao_charge": 1.23, "Al 2p shift, eV": {"HSE06": 0.04, "r²SCAN": 0.03, "PBEsol": -0.02}, "change_eV": {"HSE06": 0.63, "r²SCAN": 0.6, "PBEsol": 0.58}, "parts_of_PBEsol's_change_eV": {"initial_state": 0.55, "final_state": 0.03}, "size_check_eV": -0.01}, {"atom": "O211", "which": "2.6 Å from the defect's centre", "place": "2.3 Å into the amorphous Al₂O₃ from interface 1", "bonds_angstrom": {"Al180": 1.809, "Al179": 1.823, "Al161": 1.832}, "bond_angles_degrees": [114, 120, 126], "O 1s shift, eV": {"HSE06": 1.38, "r²SCAN": 1.43, "PBEsol": 1.3}, "parts_of_PBEsol's_shift_eV": {"initial_state": 0.33}, "change_eV": {"HSE06": 0.84, "r²SCAN": 0.82, "PBEsol": 0.76}, "parts_of_PBEsol's_change_eV": {"initial_state": 0.87}, "size_check_eV": 0.0}, {"atom": "O265", "which": "2.2 Å from the defect's centre", "place": "0.1 Å into the amorphous Al₂O₃ from interface 1", "bonds_angstrom": {"Al180": 1.845, "Al188": 2.142, "Hf49": 2.217, "Zr43": 2.322}, "iao_charge": -0.85, "parts_of_PBEsol's_shift_eV": {"initial_state": 0.58, "final_state": 0.3}, "change_eV": {"HSE06": 0.69, "r²SCAN": 0.67, "PBEsol": 0.6}, "parts_of_PBEsol's_change_eV": {"initial_state": 0.73, "final_state": -0.13}, "size_check_eV": -0.07}], "near_atoms_angstrom": {"O131": [0.51, 0.23], "O265": [-1.2, -1.83], "Hf49": [-1.9, -0.16, -1.17], "Al161": [-1.07, 0.15, 2.02], "Zr42": [1.46, 1.01, -1.54], "Al180": [0.48, -2.17, 0.79], "O141": [-2.2, 0.63], "O211": [0.08, -1.25, 2.3], "O253": [2.11, -1.45, 0.56], "Al157": [1.22, 1.59, 1.75], "O107": [-0.45, 0.57, -2.63], "O130": [1.49, -0.92, -2.12], "O271": [-0.17, 1.5, 2.78], "O137": [0.74, -3.11, -0.79], "O227": [3.29, -0.43], "O283": [2.63, 0.63, 2.16], "O115": [-1.7, -1.65, -2.58]}, "PBEsol's initial-state changes of the near atoms' lines, with no hole, eV": {"O131 1s": 0.5, "O265 1s": 0.73, "Hf49 4f": 0.76, "Al161 2p": 0.57, "Zr42 3d": 0.05, "Al180 2p": 0.55, "O211 1s": 0.87, "O253 1s": 0.48, "Al157 2p": 0.3, "O107 1s": 0.37, "O130 1s": 0.64, "O137 1s": 0.36, "O227 1s": 0.46, "O283 1s": 0.17, "O115 1s": 0.4}}, {"charge": "0", "net_spin_moment_mu_B": 0, "Fermi levels at which our DFT code's HSE06 has it lowest of the charges that stayed at the defect, in eV over the valence edge of orthorhombic Hf₀.₅Zr₀.₅O₂ where that layer comes nearest, in a gap of 5.57 eV": [4.49, 5.29], "place": "at interface 1", "atoms_with_a_hole": [{"atom": "Zr42", "which": "2.2 Å from the defect's centre", "place": "1.4 Å into the orthorhombic Hf₀.₅Zr₀.₅O₂ from interface 1", "bonds_angstrom": {"O131": 2.063, "O130": 2.128, "O94": 2.157, "O227": 2.193, "O114": 2.203, "O107": 2.216}, "iao_charge": 1.42, "Zr 3d shift, eV": {"HSE06": -1.11, "PBEsol": -0.82}, "change_eV": {"HSE06": -1.22, "PBEsol": -0.92}, "parts_of_PBEsol's_change_eV": {"initial_state": -0.34, "final_state": -0.58}, "size_check_eV": -0.01}, {"atom": "Hf49", "which": "2.1 Å from the defect's centre", "place": "1.1 Å into the orthorhombic Hf₀.₅Zr₀.₅O₂ from interface 1", "bonds_angstrom": {"O115": 2.074, "O141": 2.076, "O125": 2.092, "O107": 2.214, "O265": 2.289, "O139": 2.323}, "iao_charge": 1.35, "parts_of_PBEsol's_shift_eV": {"initial_state": -0.1, "final_state": -0.43}, "change_eV": {"r²SCAN": -0.93, "PBEsol": -0.73}, "parts_of_PBEsol's_change_eV": {"initial_state": -0.23, "final_state": -0.5}, "size_check_eV": -0.01}, {"atom": "Al180", "which": "2.3 Å from the defect's centre", "place": "0.8 Å into the amorphous Al₂O₃ from interface 1", "bonds_angstrom": {"O211": 1.8, "O253": 1.805, "O137": 1.847, "O265": 1.847, "O237": 1.901}, "iao_charge": 1.14, "Al 2p shift, eV": {"HSE06": -0.66, "r²SCAN": -0.66, "PBEsol": -0.66}, "parts_of_PBEsol's_shift_eV": {"final_state": -0.42}, "change_eV": {"HSE06": -0.07, "r²SCAN": -0.08, "PBEsol": -0.06}, "parts_of_PBEsol's_change_eV": {"initial_state": 0.1, "final_state": -0.16}, "size_check_eV": 0.01}, {"atom": "O211", "which": "2.6 Å from the defect's centre", "place": "2.3 Å into the amorphous Al₂O₃ from interface 1", "bonds_angstrom": {"Al179": 1.785, "Al180": 1.8, "Al161": 1.834}, "bond_angles_degrees": [106, 124, 129], "iao_charge": -0.9, "O 1s shift, eV": {"HSE06": 0.52, "r²SCAN": 0.6, "PBEsol": 0.51}, "parts_of_PBEsol's_shift_eV": {"final_state": 0.79}, "change_eV": {"HSE06": -0.01, "r²SCAN": -0.02, "PBEsol": -0.04}, "size_check_eV": 0.01}, {"atom": "O265", "which": "2.4 Å from the defect's centre", "place": "0.3 Å into the amorphous Al₂O₃ from interface 1", "bonds_angstrom": {"Al180": 1.847, "Al188": 1.94, "Hf49": 2.289, "Zr43": 2.338}, "iao_charge": -0.85, "parts_of_PBEsol's_shift_eV": {"initial_state": 0.04}, "change_eV": {"HSE06": -0.01, "r²SCAN": 0.01, "PBEsol": 0.01}, "parts_of_PBEsol's_change_eV": {"initial_state": 0.19, "final_state": -0.18}, "size_check_eV": 0.01}], "near_atoms_angstrom": {"Hf49": [-1.78, -1.11], "Al161": [0.13, 1.91], "Zr42": [1.3, 1.08, -1.48], "Al180": [0.43, -2.1, 0.75], "O265": [-1.34, -2.02], "O141": [-2.28, 0.63], "O131": [0.9, 2.42, 0.04], "O211": [0.06, -1.29, 2.32], "O253": [2.12, -1.49, 0.61], "Al157": [1.21, 1.84, 1.67], "O107": [-0.46, 0.56, -2.72], "O130": [1.56, -0.91, -2.18], "O271": [-0.17, 1.52, 2.66], "O137": [0.71, -3.03, -0.82], "O283": [2.56, 0.74, 2.09], "O227": [3.23, 0.9, -0.47], "O115": [-1.66, -1.72, -2.53]}, "PBEsol's initial-state changes of the near atoms' lines, with no hole, eV": {"Hf49 4f": -0.23, "Al161 2p": -0.01, "Zr42 3d": -0.34, "Al180 2p": 0.1, "O265 1s": 0.19, "O141 1s": 0.15, "O131 1s": 0.12, "O253 1s": 0.12, "Al157 2p": -0.03, "O107 1s": 0.01, "O130 1s": -0.02, "O271 1s": 0.02, "O137 1s": 0.02, "O283 1s": -0.06, "O227 1s": -0.04, "O115 1s": 0.0}}, {"charge": "−1", "net_spin_moment_mu_B": 1, "hirshfeld_spins_in_dft's_HSE06": {"Zr42": 0.54, "Al157": 0.1}, "Fermi levels at which our DFT code's HSE06 has it lowest of the charges that stayed at the defect, in eV over the valence edge of orthorhombic Hf₀.₅Zr₀.₅O₂ where that layer comes nearest, in a gap of 5.57 eV": [5.3, 5.57], "place": "at interface 1", "atoms_with_a_hole": [{"atom": "Zr42", "which": "2.1 Å from the defect's centre", "place": "1.4 Å into the orthorhombic Hf₀.₅Zr₀.₅O₂ from interface 1", "bonds_angstrom": {"O131": 2.123, "O130": 2.133, "O107": 2.263, "O94": 2.281, "O114": 2.29, "O227": 2.294}, "iao_charge": 1.18, "Zr 3d shift, eV": {"HSE06": -2.4, "r²SCAN": -2.12, "PBEsol": -1.79}, "parts_of_PBEsol's_shift_eV": {"initial_state": -1.06, "final_state": -0.73}, "change_eV": {"HSE06": -2.51, "r²SCAN": -2.24, "PBEsol": -1.89}, "parts_of_PBEsol's_change_eV": {"initial_state": -1.11}, "size_check_eV": -0.01}, {"atom": "Hf49", "which": "2.1 Å from the defect's centre", "place": "1.1 Å into the orthorhombic Hf₀.₅Zr₀.₅O₂ from interface 1", "bonds_angstrom": {"O141": 2.077, "O115": 2.084, "O125": 2.084, "O107": 2.19, "O265": 2.32, "O139": 2.337}, "iao_charge": 1.36, "parts_of_PBEsol's_shift_eV": {"initial_state": -0.35, "final_state": -0.64}, "change_eV": {"PBEsol": -1.18}, "parts_of_PBEsol's_change_eV": {"initial_state": -0.47, "final_state": -0.71}, "size_check_eV": -0.01}, {"atom": "Al180", "which": "2.3 Å from the defect's centre", "place": "0.8 Å into the amorphous Al₂O₃ from interface 1", "bonds_angstrom": {"O211": 1.794, "O253": 1.808, "O265": 1.85, "O137": 1.854, "O237": 1.899}, "iao_charge": 1.14, "Al 2p shift, eV": {"HSE06": -0.87, "r²SCAN": -0.86, "PBEsol": -0.84}, "parts_of_PBEsol's_shift_eV": {"initial_state": -0.41, "final_state": -0.43}, "parts_of_PBEsol's_change_eV": {"initial_state": -0.08, "final_state": -0.16}, "size_check_eV": 0.01}, {"atom": "O211", "which": "2.7 Å from the defect's centre", "place": "2.4 Å into the amorphous Al₂O₃ from interface 1", "bonds_angstrom": {"Al179": 1.771, "Al180": 1.794, "Al161": 1.854}, "bond_angles_degrees": [104, 124, 130], "iao_charge": -0.9, "O 1s shift, eV": {"HSE06": 0.15, "r²SCAN": 0.23, "PBEsol": 0.19}, "parts_of_PBEsol's_shift_eV": {"initial_state": -0.6, "final_state": 0.79}, "change_eV": {"HSE06": -0.39, "r²SCAN": -0.38, "PBEsol": -0.36}, "parts_of_PBEsol's_change_eV": {"initial_state": -0.07}, "size_check_eV": 0.02}, {"atom": "O265", "which": "2.4 Å from the defect's centre", "place": "0.3 Å into the amorphous Al₂O₃ from interface 1", "bonds_angstrom": {"Al180": 1.85, "Al188": 1.937, "Hf49": 2.32, "Zr43": 2.336}, "iao_charge": -0.85, "O 1s shift, eV": {"HSE06": 0.02, "r²SCAN": 0.06, "PBEsol": 0.08}, "parts_of_PBEsol's_shift_eV": {"initial_state": -0.16}, "change_eV": {"HSE06": -0.23, "PBEsol": -0.2}, "parts_of_PBEsol's_change_eV": {"initial_state": -0.02, "final_state": -0.18}, "size_check_eV": 0.02}], "near_atoms_angstrom": {"Al161": [0.16, 1.86], "Zr42": [1.21, 1.05, -1.39], "Hf49": [-1.78, -0.18, -1.13], "Al180": [0.44, -2.1, 0.77], "O265": [-1.33, -2.01, 0.23], "O141": [-2.28, 0.64, 0.71], "Al157": [1.21, 1.78, 1.58], "O211": [0.07, -1.31, 2.34], "O131": [0.89, 2.59, 0.03], "O253": [2.16, -1.56, 0.66], "O130": [1.51, -0.93, -2.13], "O107": [-0.52, 0.54, -2.77], "O271": [-0.13, 1.54, 2.68], "O137": [-3.04, -0.8], "O227": [3.28, 0.91, -0.41], "O283": [2.59, 2.13], "O115": [-1.67, -1.72, -2.53]}, "PBEsol's initial-state changes of the near atoms' lines, with no hole, eV": {"Zr42 3d": -1.11, "Hf49 4f": -0.47, "Al180 2p": -0.08, "O265 1s": -0.02, "O141 1s": -0.12, "Al157 2p": -0.32, "O211 1s": -0.07, "O253 1s": -0.03, "O130 1s": -0.12, "O271 1s": -0.38, "O137 1s": -0.13, "O283 1s": -0.42, "O115 1s": -0.19}}], "agreement_of_the_functionals_on_the_changes": {"margin": 0.1, "all methods": {"on_each_atom's_sign": {"agree": 11, "disagree": 0, "too_close_to_tell": 3}, "on_each_pair's_order": {"agree": 84, "disagree": 0, "too_close_to_tell": 7}}, "HSE06 against PBEsol": {"on_each_atom's_sign": {"agree": 11, "disagree": 0, "too_close_to_tell": 3}, "on_each_pair's_order": {"agree": 85, "disagree": 0, "too_close_to_tell": 6}, "mean_difference": -0.0657, "mean_absolute_difference_as_percent_of_the_mean_size": 23.4, "mean_absolute_difference_in_changes_between_atoms_as_percent_of_their_mean_size": 24.3}, "r²SCAN against PBEsol": {"on_each_atom's_sign": {"agree": 11, "disagree": 0, "too_close_to_tell": 3}, "on_each_pair's_order": {"agree": 84, "disagree": 0, "too_close_to_tell": 7}, "mean_difference": -0.0414, "mean_absolute_difference_as_percent_of_the_mean_size": 14.8, "mean_absolute_difference_in_changes_between_atoms_as_percent_of_their_mean_size": 15.1}}, "median minutes for one hole on 32 CPUs, with each functional starting from the last one's orbitals": {"PBEsol": 7.0, "r²SCAN": 5.5, "HSE06": 43.9}, "run_times": ["single points of the ground state in VASP, in PBEsol, then r²SCAN, then HSE06, 4 runs (284 to 285 atoms): 3,722 to 8,987 s each on 32 vCPUs (AMD EPYC, Intel Xeon).", "single points with a core hole in VASP, in PBEsol, then r²SCAN, then HSE06, 35 runs (284 to 285 atoms): 2,334 to 9,867 s each on 32 vCPUs (AMD EPYC, Intel Xeon).", "single points with a core hole in VASP, in PBEsol, then r²SCAN, 2 runs (284 atoms): 1,031 to 1,952 s each on 32 vCPUs (AMD EPYC)."]}